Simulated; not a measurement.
{"formula": "YAu4Al2", "space_group": "Pnma", "property": "Mössbauer parameters", "of": {"nucleus": "197Au"}, "method": {"name": "r²SCAN", "program": "dft", "known_error": "Those of linear gold(I) were 11 to 38% too small, and those of square-planar gold(III) up to 1.9 mm/s off, most of all where the measured one is near zero."}, "notes": ["Spin–orbit coupling is left out, which can move the gradients at and beside Au. In our tests it moved some heavy elements' by next to nothing, and Bi's in Bi₂Se₃ by over half.", "Where the asymmetry is near 1, the signs and Vzz's axis say little.", "The line was fitted to shifts from −1.47 to +2.45 mm/s, so one outside that range may be further off."], "caution": "Some of these results are doubtful; see the notes after them.", "structure": {"cell": {"a": 17.098, "b": 4.461, "c": 6.89}, "sites": [["Y", "4c", 0.1428, 0.25, 0.0257], ["Au", "4c", 0.068, 0.25, 0.4649], ["Au", "4c", 0.3051, 0.25, 0.2476], ["Au", "4c", 0.3147, 0.25, 0.8288], ["Au", "4c", 0.4651, 0.25, 0.3768], ["Al", "4c", 0.2145, 0.25, 0.5431], ["Al", "4c", 0.4653, 0.25, 0.759]], "relaxed_in": "r²SCAN", "starting_structure": "a calculated one from the Alexandria database"}, "values": {"sites": {"Au1": {"isomer_shift_mm_per_s": null, "quadrupole_splitting_mm_per_s": 0.54, "Vzz_1e21_V_per_m2": 4.92, "asymmetry": 0.41, "Vzz_axis": "along b"}, "Au2": {"isomer_shift_mm_per_s": null, "quadrupole_splitting_mm_per_s": -1.41, "Vzz_1e21_V_per_m2": -13.0, "asymmetry": 0.41, "Vzz_axis": "at 59° to its shortest bond (to Al)"}, "Au3": {"isomer_shift_mm_per_s": null, "quadrupole_splitting_mm_per_s": -1.17, "Vzz_1e21_V_per_m2": -10.8, "asymmetry": 0.29, "Vzz_axis": "at 76° to its shortest bond (to Al)"}, "Au4": {"isomer_shift_mm_per_s": null, "quadrupole_splitting_mm_per_s": -0.63, "Vzz_1e21_V_per_m2": -5.23, "asymmetry": 0.9, "Vzz_axis": "along a"}}}, "ground_state": {"method": "r²SCAN", "program": "dft", "energy_above_hull_meV_per_atom": 41, "magnetic_order": "none"}, "notes_on_the_results": {"notes": ["The parameters are for atoms at rest. Velocities are for the γ ray of 77.3 keV. The splitting has the sign of eQVzz, for the ground level's tabulated quadrupole moment Q of +547 mb (Stone, IAEA, INDC(NDS)-0833, 2021). A site's number counts its element's sites in the structure's order.", "At Au1 the isomer shift comes out as +3.41 mm/s.", "At Au1, a coarser mesh of k-points changes the quadrupole splitting by 0.06 mm/s.", "At Au2 the isomer shift comes out as +4.24 mm/s.", "At Au3 the isomer shift comes out as +3.62 mm/s.", "At Au3, a coarser mesh of k-points changes the quadrupole splitting by 0.06 mm/s.", "At Au4 the isomer shift comes out as +4.07 mm/s.", "At Au4, a coarser mesh of k-points changes the quadrupole splitting by 0.05 mm/s.", "By Löwdin's projections in the DFT code, Au2's d orbitals hold 9.62 electrons, and dxy + dx²−y² − (dxz + dyz)/2 − dz² is +0.02, with z along the axis of Vzz; Au3's d orbitals hold 9.61 electrons, and dxy + dx²−y² − (dxz + dyz)/2 − dz² is +0.02, with z along the axis of Vzz; Au4's d orbitals hold 9.63 electrons, and dxy + dx²−y² − (dxz + dyz)/2 − dz² is −0.01, with z along the axis of Vzz. These counts move charge from anions to cations, so they compare only between sites with like neighbours, and to about 0.03 electron. A positive imbalance makes Vzz more positive, but uneven p orbitals, which aren't counted, often outweigh it.", "The isomer shift is against a source in Pt, from the density at the nucleus by a straight line that is fitted to the measured shifts of 12 sites. It misses those by nearly a fifth of their range, so the shift isn't given as a value."]}, "run_times": {"this_property": ["r²SCAN single point with electric field gradients (28 atoms, 192 k-points): 4.3 min on 4 vCPUs (Intel Xeon).", "r²SCAN single point with electric field gradients on a coarser k-mesh as a check (28 atoms, 100 k-points): 2.0 min on 4 vCPUs (Intel Xeon).", "r²SCAN single point (28 atoms, 160 k-points): 83 s on 16 vCPUs (Intel Xeon).", "Together these used 47 vCPU-minutes."]}}